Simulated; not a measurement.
{"formula": "BaCu2GeS4", "space_group": "P3_121", "property": "cell", "units": {"volume": "Å³ per atom"}, "notes": ["A calculated cell leaves out zero-point and thermal expansion, unless its method names them.", "The starting structure is a measured one from the Crystallography Open Database, with 24 atoms in the primitive cell.", "A method without structure_from relaxed the crystal itself. Its time sums all of its runs on this crystal, with any search of magnetic orders. A method with structure_from starts from that ground state, whose runs its time leaves out, and so does one with relaxed_again_from, which then relaxes the crystal by its own method. Runs on elements and free atoms, which many crystals share, are mostly left out too. Machines differ, so like runs' times can differ severalfold. K-points are counted before symmetry."], "calculated": {"the local density approximation": [{"method": "LDA", "program": "our DFT code", "values": {"volume": 20.3}, "vCPU_hours": 0.48, "longest_run": "Our DFT code, LDA single point (24 atoms, 32 k-points, spin-polarised): 53 s on 4 vCPUs (AMD EPYC)"}], "GGAs": [{"method": "AM05", "program": "VASP 6.6.1", "values": {"volume": 21.17}}, {"method": "BLYP", "program": "our DFT code", "values": {"volume": 23.69}, "vCPU_hours": 0.71, "longest_run": "Our DFT code, BLYP relaxation (24 atoms, 72 k-points, 2 steps): 52 s on 16 vCPUs (AMD EPYC)"}, {"method": "PBE", "program": "VASP 6.6.1", "values": {"volume": 22.15}}, {"method": "PBE", "program": "our DFT code", "values": {"volume": 22.12}, "vCPU_hours": 0.61, "longest_run": "Our DFT code, PBE single point (24 atoms, 32 k-points, spin-polarised): 49 s on 4 vCPUs (AMD EPYC)"}, {"method": "PBEsol", "program": "our DFT code", "values": {"volume": 20.95}, "vCPU_hours": 0.35, "longest_run": "Our DFT code, PBEsol single point (24 atoms, 32 k-points, spin-polarised): 42 s on 4 vCPUs (AMD EPYC)"}, {"method": "PBEsol", "program": "VASP 6.6.1", "values": {"volume": 20.98}}, {"method": "revPBE", "program": "our DFT code", "values": {"volume": 22.79}, "vCPU_hours": 0.57, "longest_run": "Our DFT code, revPBE single point with band energies (24 atoms, 50 k-points, bands at 10 k-points): 47 s on 4 vCPUs (AMD EPYC)"}, {"method": "RPBE", "program": "our DFT code", "values": {"volume": 23.05}, "vCPU_hours": 0.75, "longest_run": "Our DFT code, RPBE single point with band energies (24 atoms, 50 k-points, bands at 10 k-points): 46 s on 4 vCPUs (AMD EPYC)"}], "GGAs with dispersion forces": [{"method": "BEEF-vdW", "program": "VASP 6.6.1", "values": {"volume": 22.6}}, {"method": "optB86b-vdW", "program": "VASP 6.6.1", "values": {"volume": 21.55}}, {"method": "optB88-vdW", "program": "VASP 6.6.1", "values": {"volume": 22.02}}, {"method": "PBE+D3", "program": "our DFT code", "values": {"volume": 21.21}, "vCPU_hours": 0.33, "longest_run": "Our DFT code, PBE+D3 single point (24 atoms, 32 k-points, spin-polarised): 49 s on 4 vCPUs (AMD EPYC)"}, {"method": "rev-vdW-DF2", "program": "VASP 6.6.1", "values": {"volume": 21.66}}, {"method": "revPBE+D3", "program": "our DFT code", "values": {"volume": 20.94}, "vCPU_hours": 0.46, "longest_run": "Our DFT code, revPBE+D3 single point (24 atoms, 32 k-points, spin-polarised): 54 s on 4 vCPUs (AMD EPYC)"}, {"method": "rVV10", "program": "VASP 6.6.1", "values": {"volume": 22.38}}, {"method": "vdW-DF-cx", "program": "VASP 6.6.1", "values": {"volume": 21.21}}, {"method": "vdW-DF2", "program": "VASP 6.6.1", "values": {"volume": 25.29}}, {"method": "vdW-DF3-opt2", "program": "VASP 6.6.1", "values": {"volume": 21.53}}], "meta-GGAs": [{"method": "LAK", "program": "VASP 6.6.1", "values": {"volume": 22.65}}, {"method": "MS2", "program": "VASP 6.6.1", "values": {"volume": 21.52}}, {"method": "revTPSS", "program": "VASP 6.6.1", "values": {"volume": 21.57}}, {"method": "r²SCAN", "program": "our DFT code", "values": {"volume": 21.63}, "vCPU_hours": 0.46, "longest_run": "Our DFT code, r²SCAN single point (24 atoms, 72 k-points): 27 s on 4 vCPUs (AMD EPYC)"}, {"method": "r²SCAN", "program": "VASP 6.6.1", "values": {"volume": 21.6}}, {"method": "r²SCAN", "program": "ABINIT 10.8.3", "values": {"volume": 21.79}}, {"method": "r²SCAN+D3", "program": "our DFT code", "values": {"volume": 21.23}, "vCPU_hours": 0.53, "longest_run": "Our DFT code, r²SCAN+D3 single point with band energies (24 atoms, 32 k-points, bands at 53 k-points): 49 s on 16 vCPUs (Intel Xeon)"}, {"method": "r²SCAN+D4", "program": "our DFT code", "values": {"volume": 21.35}, "vCPU_hours": 0.59, "longest_run": "Our DFT code, r²SCAN+D4 single point with band energies (24 atoms, 32 k-points, bands at 53 k-points): 45 s on 16 vCPUs (AMD EPYC)"}, {"method": "r²SCAN+rVV10", "program": "our DFT code", "values": {"volume": 21.3}, "vCPU_hours": 0.38, "H100_GPU_hours": 0.0025, "longest_run": "Our DFT code, r²SCAN+rVV10 relaxation (24 atoms, 72 k-points, 2 steps): 2.8 min on 4 vCPUs (AMD EPYC 7R43)"}, {"method": "r²SCAN-L", "program": "VASP 6.6.1", "values": {"volume": 21.69}}, {"method": "SCAN", "program": "VASP 6.6.1", "values": {"volume": 21.55}}], "hybrid functionals": [{"method": "B3LYP", "program": "our DFT code", "values": {"volume": 23.14}, "vCPU_hours": 1.8, "longest_run": "Our DFT code, B3LYP single point with band energies (24 atoms, 36 k-points, bands at 3 k-points): 3.7 min on 16 vCPUs (AMD EPYC)"}, {"method": "HSE06", "program": "our DFT code", "values": {"volume": 21.93}, "vCPU_hours": 1.5, "longest_run": "Our DFT code, HSE06 relaxation (24 atoms, 9 k-points, 5 steps): 2.6 min on 16 vCPUs (Intel Xeon)"}, {"method": "HSE06+D3", "program": "our DFT code", "values": {"volume": 20.85}, "vCPU_hours": 1.5, "H100_GPU_hours": 0.0015, "longest_run": "Our DFT code, r²SCAN+rVV10 relaxation (24 atoms, 72 k-points, 2 steps): 2.8 min on 4 vCPUs (AMD EPYC 7R43)"}, {"method": "HSEsol", "program": "our DFT code", "values": {"volume": 21.1}, "vCPU_hours": 2.1, "longest_run": "Our DFT code, HSEsol relaxation (24 atoms, 9 k-points, 4 steps): 3.1 min on 16 vCPUs (AMD EPYC)"}, {"method": "PBE0", "program": "our DFT code", "values": {"volume": 21.89}, "vCPU_hours": 1.6, "longest_run": "Our DFT code, PBE0 single point with band energies (24 atoms, 36 k-points, bands at 3 k-points): 3.4 min on 16 vCPUs (AMD EPYC)"}, {"method": "r²SCAN0", "program": "our DFT code", "values": {"volume": 21.7}, "vCPU_hours": 1.7, "longest_run": "Our DFT code, r²SCAN0 single point with band energies (24 atoms, 36 k-points, bands at 3 k-points): 3.1 min on 16 vCPUs (AMD EPYC)"}, {"method": "r²SCANh", "program": "our DFT code", "values": {"volume": 21.64}, "vCPU_hours": 1.1, "longest_run": "Our DFT code, r²SCANh single point with band energies (24 atoms, 36 k-points, bands at 2 k-points): 80 s on 16 vCPUs (AMD EPYC)"}]}, "without_a_value": [{"methods": ["OFR2 in VASP"], "why": "Our set-up doesn't run it."}], "notes_on_the_results": {"notes": ["It was published in P3₁, but has P3₁21 within 0.1 Å."]}}